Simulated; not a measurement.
{"formula": "ThTa2O7", "space_group": "C2/m", "property": "Seebeck coefficient against doping and temperature", "of": {"carriers": "holes"}, "method": {"name": "Boltzmann equation at a constant relaxation time, on r²SCAN's bands with spin–orbit coupling", "program": "The DFT code and BoltzTraP2 26.3.1", "known_error": "In our only tests with gaps over 1 eV in r²SCAN, on three oxides and TiCoSb, whose gaps reach 2.2 eV, it fell short of all 14 measured coefficients, typically by a third. Our checks add no k-points between the lines that a note describes, so a value can occasionally be off by several times what they show, above all where many bands cross near an edge, as in a supercell."}, "notes": ["Each mass is that of one parabolic band with as many holes and the same conductivity or Seebeck coefficient.", "The values without an axis are for grains of all orientations side by side. In so low a symmetry the axes are the conductivity's principal ones, which are found anew at each doping and temperature.", "While one sign of carrier conducts, the coefficient depends on how the relaxation time changes with energy, and not on its length. The second set of values has scattering in proportion to the density of states, which in doped crystals missed measurements by more, nearly always falling short, and sometimes had the wrong sign.", "The highest power factor is sought among the dopings of 10¹⁷ to 10²¹ per cm³ that give the coefficient the carriers' own sign, and leave the Fermi level within 0.5 eV of the gap.", "Doping only moves the Fermi level in the static crystal's bands, which is crude at 10²¹ per cm³. Phonon drag and polarons are left out, and whether the crystal can be so doped or so heated isn't calculated.", "The remaining notes are on the crystal's structure and ground state.", "In a wide-gap oxide of Ti, V, Nb, Ta, Mo or W, the gap in r²SCAN is typically 0 to 15% below the measured edge of absorption, by our tests."], "structure": {"cell": {"a": 15.49, "b": 3.887, "c": 8.354, "beta": 96.01}, "sites": [["Th", "4i", 0.1877, 0, 0.1671], ["Ta", "4i", 0.3918, 0, 0.5198], ["Ta", "4i", 0.4289, 0, 0.1334], ["O", "4i", 0.0855, 0, 0.8891], ["O", "4i", 0.1069, 0, 0.4347], ["O", "4i", 0.3032, 0, 0.6651], ["O", "4i", 0.3051, 0, 0.0027], ["O", "4i", 0.3326, 0, 0.3073], ["O", "4i", 0.4435, 0, 0.8916], ["O", "4i", 0.4875, 0, 0.3587]], "relaxed_in": "r²SCAN", "starting_structure": "a calculated one from the Materials Project"}, "values": {"net_doping_per_cm3": [1e+18, 1e+19, 1e+20, 1e+21], "seebeck_coefficient_microvolt_per_K": {"300 K": [632, 435, 244, 81], "600 K": [715, 517, 320, 130], "900 K": [757, 559, 361, 166]}, "seebeck_coefficient_with_scattering_by_density_of_states_microvolt_per_K": {"300 K": [557, 360, 173, 29], "600 K": [654, 455, 260, 79], "900 K": [706, 508, 310, 120]}, "seebeck_coefficient_by_axis_microvolt_per_K": {"best conducting": {"300 K": [625, 428, 238, 84], "600 K": [714, 516, 320, 132], "900 K": [755, 557, 359, 164]}, "second": {"300 K": [641, 443, 249, 74], "600 K": [711, 513, 315, 122], "900 K": [752, 553, 355, 160]}, "third": {"300 K": [645, 447, 254, 91], "600 K": [731, 533, 336, 149], "900 K": [782, 584, 386, 195]}}, "conductivity_over_relaxation_time_1e18_per_ohm_m_s": {"300 K": [0.016, 0.16, 1.6, 12], "600 K": [0.011, 0.11, 1.1, 8.9], "900 K": [0.0081, 0.08, 0.79, 6.7]}, "conductivity_over_relaxation_time_by_axis_1e18_per_ohm_m_s": {"best conducting": {"300 K": [0.027, 0.27, 2.6, 19], "600 K": [0.019, 0.19, 1.8, 15], "900 K": [0.013, 0.13, 1.3, 11]}, "second": {"300 K": [0.017, 0.17, 1.7, 13], "600 K": [0.012, 0.12, 1.2, 9.3], "900 K": [0.0083, 0.083, 0.82, 6.8]}, "third": {"300 K": [0.0046, 0.046, 0.46, 3.8], "600 K": [0.0036, 0.036, 0.35, 3.0], "900 K": [0.0028, 0.028, 0.27, 2.4]}}, "fermi_level_below_the_valence_band_top_eV": {"300 K": [-0.12, -0.06, 0.0, 0.1], "600 K": [-0.31, -0.2, -0.07, 0.07], "900 K": [-0.53, -0.35, -0.17, 0.02]}, "conductivity_mass_in_electron_masses": {"300 K": [1.7, 1.7, 1.8, 2.3], "600 K": [2.5, 2.5, 2.5, 3.1], "900 K": [3.5, 3.5, 3.6, 4.2]}, "seebeck_mass_in_electron_masses": {"300 K": [2.9, 2.9, 3.0, 2.8], "600 K": [2.8, 2.8, 2.8, 2.5], "900 K": [2.6, 2.6, 2.5, 2.4]}, "highest_power_factor_over_relaxation_time_1e10_W_per_m_K2_s": {"300 K": 12, "600 K": 17, "900 K": 19}, "doping_at_that_power_factor_per_cm3": {"300 K": 3e+20, "600 K": 5e+20, "900 K": 7e+20}, "seebeck_coefficient_at_that_power_factor_microvolt_per_K": {"300 K": 157, "600 K": 185, "900 K": 192}, "gap_of_these_bands_eV": 3.21}, "ground_state": {"method": "r²SCAN", "program": "dft", "energy_above_hull_meV_per_atom": 0, "magnetic_order": "none"}, "notes_on_the_results": {"notes": ["The bands have a gap of 3.21 eV, against a gap of 3.22 eV without spin–orbit coupling. r²SCAN puts empty f bands too low and filled ones too high, so these results would be unreliable if the narrow f bands of Th lay near a band edge, which this calculation doesn't tell.", "Within 0.3 eV of their top, the valence bands have maxima at the zone-boundary point k = (1, 0, 0) (one valley), at the zone-boundary point k = (0, 0, 0.5) (one valley, 0.03 eV lower) and at Γ (one valley, 0.25 eV lower). Here k is in the reciprocal axes of the conventional cell. Valleys with a barrier of under 15 meV between them count as one. Where two bands cross, the interpolation can make the crossing look like a valley.", "The sums count the calculated bands' states within 1.2 eV of the band edges, with BoltzTraP2's limit on the Fermi function's argument (fd._FD_XMAX) set to 60. For the second set, our script finds the mean squared velocity at each energy in bins of 0.005 meV, on up to eight randomly shifted k-meshes.", "BoltzTraP2 interpolated the bands from 696 k-points that symmetry leaves distinct, and misses further points near the edges by about 1 meV. The crystal's lattice planes lie up to 8.3 Å apart, so each k-point near a band edge was put on a line of 16 across the zone, at right angles to those planes. As a check, the sums were repeated with lines of half as many, and with a Fourier series that is smoother from one line to the next, each time with other random shifts. That changes the given tables of Seebeck coefficients and conductivities by 1% or less, with a coefficient's size taken as at least 86 μV/K and at most 500."]}, "run_times": {"this_property": ["r²SCAN+SOC single point with band energies, 3 runs (20 atoms, 48 k-points): from 40 s (bands at 50 k-points) to 62 s (bands at 157 k-points) on 16 vCPUs (AMD EPYC), summing to 2.4 min.", "r²SCAN+SOC single point with band energies, 2 runs (20 atoms, 48 k-points, bands at 233 k-points): 2.6 to 4.3 min each on 16 vCPUs (Intel Xeon).", "BoltzTraP2, band interpolation and Boltzmann transport, 3 runs (20 atoms, 14 bands): from 16 s to 26 s (both of those: 696 irreducible k-points) on 4 vCPUs (AMD EPYC), summing to 59 s.", "BoltzTraP2, band interpolation and search for valleys (20 atoms, 14 bands, 236 irreducible k-points): 3 s on 4 vCPUs (AMD EPYC).", "Together these used 2.5 vCPU-hours."]}}